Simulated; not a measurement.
{"formula": "TlPO3", "space_group": "P2_1/c", "property": "electric field gradients and quadrupole couplings", "method": {"name": "r²SCAN", "program": "dft", "known_error": "In our tests on 74 crystals, 83 quadrupole couplings of various elements lay typically 10% from the measured ones, and within 25% four times in five, though small ones can be far off."}, "notes": ["The gradients are for atoms at rest. Vzz is the tensor's principal value of largest size. A coupling is the size of eQVzz/h, for the isotope's tabulated quadrupole moment Q (Stone, IAEA, INDC(NDS)-0833, 2021). A site's number counts its element's sites in the structure's order.", "Spin–orbit coupling is left out, which can move the gradients at and beside Tl. In our tests it moved some heavy elements' by next to nothing, and Bi's in Bi₂Se₃ by over half.", "We haven't compared a gradient at Tl with measurement, so the known error doesn't cover it.", "The remaining notes are on the crystal's structure and ground state.", "The gap in r²SCAN is typically 20 to 30% too narrow, by our tests.", "With spin–orbit coupling a gap in r²SCAN is usually too narrow, so it needn't be nearer the real one than the gap without."], "structure": {"cell": {"a": 6.299, "b": 4.273, "c": 13.092, "beta": 111.49}, "sites": [["Tl", "4e", 0.1861, 0.1615, 0.4103], ["P", "4e", 0.3585, 0.5068, 0.6819], ["O", "4e", 0.1457, 0.139, 0.1852], ["O", "4e", 0.3612, 0.6555, 0.5796], ["O", "4e", 0.4362, 0.7446, 0.282]], "relaxed_in": "r²SCAN", "starting_structure": "a calculated one from the Open Quantum Materials Database"}, "values": {"sites": {"Tl": {"Vzz_1e21_V_per_m2": -2.77, "asymmetry": 0.33}, "P": {"Vzz_1e21_V_per_m2": -7.98, "asymmetry": 0.58}, "O1": {"Vzz_1e21_V_per_m2": 7.45, "asymmetry": 0.05, "Vzz_axis": "towards a neighbouring P", "isotope": "17O", "quadrupole_coupling_size_MHz": 4.61, "highest_NQR_line_MHz": 1.38}, "O2": {"Vzz_1e21_V_per_m2": 7.49, "asymmetry": 0.06, "Vzz_axis": "towards a neighbouring P", "isotope": "17O", "quadrupole_coupling_size_MHz": 4.63, "highest_NQR_line_MHz": 1.39}, "O3": {"Vzz_1e21_V_per_m2": 12.8, "asymmetry": 0.44, "Vzz_axis": "at 25° to its shortest bond (to P)", "isotope": "17O", "quadrupole_coupling_size_MHz": 7.91, "highest_NQR_line_MHz": 2.29}}}, "ground_state": {"method": "r²SCAN", "program": "dft", "energy_above_hull_meV_per_atom": 0, "magnetic_order": "none"}, "notes_on_the_results": {"notes": ["By Löwdin's projections, O1's p orbital along the axis of Vzz holds 1.55 electrons, and the two across it 1.74 each on average; O2's p orbital along the axis of Vzz holds 1.55 electrons, and the two across it 1.75 each on average; O3's p orbital along the axis of Vzz holds 1.48 electrons, and the two across it 1.80 each on average. These counts move charge from anions to cations, so they compare only between sites with like neighbours, and to about 0.03 electron. In our tests such counts followed large changes of a gradient, but not always those of about 10%."]}, "run_times": {"this_property": ["r²SCAN single point with electric field gradients (20 atoms, 120 k-points): 6 s on 16 vCPUs (AMD EPYC).", "r²SCAN single point (20 atoms, 120 k-points): 12 s on 16 vCPUs (AMD EPYC).", "Together these used 4.8 vCPU-minutes."]}}